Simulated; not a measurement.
{"formula": "Hg3Se2S", "space_group": "Cmc2_1", "property": "dielectric response", "method": {"name": "r²SCAN perturbation theory for the field, and r²SCAN+rVV10 finite displacements for the vibrations, at 0 K", "program": "dft", "known_error": "In our tests against measurements, in r²SCAN, electronic permittivities were typically 5% off (81 crystals)."}, "notes": ["HSE06, or a U, can also open a gap in a crystal that is really a metal, and an insulator's response then doesn't apply to it."], "caution": "The crystal's structure or ground state is in some doubt; see the notes after the results.", "structure": {"cell": {"a": 12.867, "b": 7.407, "c": 7.009}, "sites": [["Hg", "4a", 0, 0.1567, 0], ["Hg", "8b", 0.1621, 0.3294, 0.4802], ["Se", "8b", 0.1648, 0.3302, 0.8613], ["S", "4a", 0, 0.1639, 0.3638]], "relaxed_in": "r²SCAN+rVV10", "starting_structure": "a calculated one from the Alexandria database"}, "values": {"static_permittivity": null, "electronic_permittivity": null, "ionic_permittivity": null, "refractive_index": null, "principal_refractive_indices": null, "birefringence": null, "reflectance_below_the_gap": null, "electronic_polarisability_Å3_per_formula_unit": null, "static_permittivity_tensor": null, "electronic_permittivity_tensor": null, "born_charges_e": null, "infrared_active_frequencies_cm-1": null, "permittivity_that_each_adds": null, "other_optical_frequencies_cm-1": null, "highest_polar_longitudinal_frequency_cm-1": null}, "ground_state": {"method": "r²SCAN+rVV10", "program": "dft", "energy_above_hull_meV_per_atom": 35, "magnetic_order": "none"}, "notes_on_the_results": {"notes": ["No permittivity is given. In r²SCAN+rVV10 the crystal has no gap, so it screens a steady field completely.", "The crystal has no gap in r²SCAN+rVV10, and a separate run found one of 0.07 eV in HSE06. Band gap in HSE06, with spin–orbit coupling: none, or under 0.05 eV, against 0.07 eV without it.", "The remaining notes are on the crystal's structure and ground state.", "The ground state's bands, in r²SCAN+rVV10, touch or overlap only slightly, and that functional can close a real gap."]}}